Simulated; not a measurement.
{"formula": "MgSb4Te7", "space_group": "P-3m1", "property": "Seebeck coefficient against doping and temperature", "of": {"carriers": "holes"}, "method": {"name": "Boltzmann equation at a constant relaxation time, on r²SCAN's bands with spin–orbit coupling and without rVV10", "program": "The DFT code and BoltzTraP2 26.3.1", "known_error": "In our tests on six undoped semimetals at 300 K, it had the wrong sign in four, and missed the measured coefficients by 9 to 177 μV/K. In later tests with the DFT code on ScAs and WSi₂, whose bands overlap by over 1 eV, it had the right signs, and missed their small coefficients by up to 7 μV/K. In our tests on 18 doped crystals with gaps under 1 eV in r²SCAN, it missed 76 measured coefficients by 24 μV/K in the median, and nine in ten by under 100. Our checks add no k-points between the lines that a note describes, so a value can occasionally be off by several times what they show, above all where many bands cross near an edge, as in a supercell. The valence and conduction bands come so close near the Fermi level that the interpolation may not follow them, which our checks wouldn't show. That can put the mean conductivities about 10% off, the first set's mean coefficients about 10% or 10 μV/K, whichever is more, and the other values perhaps further."}, "notes": ["Each mass is that of one parabolic band with as many holes and the same conductivity or Seebeck coefficient. Those are of the holes alone, and count the undoped crystal's own among them.", "The values without an axis are for grains of all orientations side by side.", "While one sign of carrier conducts, the coefficient depends on how the relaxation time changes with energy, and not on its length. The second set of values has scattering in proportion to the density of states, which in doped crystals missed measurements by more, nearly always falling short, and sometimes had the wrong sign.", "Doping only moves the Fermi level in the static crystal's bands, which is crude at 10²¹ per cm³. Phonon drag and polarons are left out, and whether the crystal can be so doped or so heated isn't calculated.", "The remaining notes are on the crystal's structure and ground state.", "Without spin–orbit coupling, a narrow gap in r²SCAN+rVV10 of a compound of Sb, Te, Hg or Tl can be too wide as well as too narrow.", "With spin–orbit coupling a gap in r²SCAN+rVV10 is usually too narrow, so it needn't be nearer the real one than the gap without."], "caution": "Some of these results are doubtful; see the notes after them.", "values": {"net_doping_per_cm3": [1e+18, 1e+19, 1e+20, 1e+21], "seebeck_coefficient_microvolt_per_K": {"300 K": [83, 120, 63, 17], "600 K": [-1, 117, 127, 58], "900 K": [-2, 42, 162, 102]}, "seebeck_coefficient_with_scattering_by_density_of_states_microvolt_per_K": {"300 K": [10, -29, -27, -16], "600 K": [-16, -20, -48, -18], "900 K": [-20, -23, -47, -22]}, "seebeck_coefficient_by_axis_microvolt_per_K": {"a": {"300 K": [74, 119, 64, 10], "600 K": [-12, 109, 127, 51], "900 K": [-11, 32, 158, 94]}, "c": {"300 K": [null, 128, 54, null], "600 K": [253, 229, 130, null], "900 K": [null, 221, null, null]}}, "conductivity_over_relaxation_time_1e18_per_ohm_m_s": {"300 K": [0.35, 1.2, 5.3, 19], "600 K": [0.96, 1.1, 4.5, 19], "900 K": [1.8, 1.8, 3.8, 19]}, "conductivity_over_relaxation_time_by_axis_1e18_per_ohm_m_s": {"a": {"300 K": [0.49, 1.7, 7.1, 25], "600 K": [1.4, 1.6, 6.1, 25], "900 K": [2.6, 2.6, 5.2, 24]}, "c": {"300 K": [null, 0.34, 1.5, null], "600 K": [0.12, 0.24, 1.2, null], "900 K": [null, 0.3, null, null]}}, "undoped_seebeck_coefficient_microvolt_per_K": {"300 K": -22, "600 K": -17, "900 K": -7}, "undoped_seebeck_coefficient_with_scattering_by_density_of_states_microvolt_per_K": {"300 K": 16, "600 K": -16, "900 K": -19}, "undoped_seebeck_coefficient_by_axis_microvolt_per_K": {"a": {"300 K": -33, "600 K": -28, "900 K": -16}, "c": {"300 K": null, "600 K": 252, "900 K": null}}, "undoped_conductivity_over_relaxation_time_1e18_per_ohm_m_s": {"300 K": 0.31, "600 K": 0.97, "900 K": 1.8}, "undoped_conductivity_over_relaxation_time_by_axis_1e18_per_ohm_m_s": {"a": {"300 K": 0.44, "600 K": 1.4, "900 K": 2.6}, "c": {"300 K": null, "600 K": 0.11, "900 K": null}}, "undoped_carriers_of_each_sign_per_cm3": {"300 K": 6.2e+17, "600 K": 4.4e+18, "900 K": 1.5e+19}, "fermi_level_below_the_valence_band_top_eV": {"300 K": [0.03, 0.11, 0.23, 0.46], "600 K": [0.0, 0.05, 0.19, 0.44], "900 K": [-0.02, 0.0, 0.14, 0.42]}, "conductivity_mass_in_electron_masses": {"300 K": [0.13, 0.23, 0.54, 1.5], "600 K": [0.33, 0.38, 0.63, 1.5], "900 K": [0.6, 0.62, 0.79, 1.5]}, "seebeck_mass_in_electron_masses": {"300 K": [0.1, 0.21, 0.46, null], "600 K": [0.28, 0.33, 0.54, 0.99], "900 K": [0.49, 0.5, 0.63, 1.2]}, "highest_power_factor_over_relaxation_time_1e10_W_per_m_K2_s": {"300 K": 2.7, "600 K": 7.5, "900 K": 19}, "doping_at_that_power_factor_per_cm3": {"300 K": 3e+20, "600 K": 2e+20, "900 K": 1e+21}, "seebeck_coefficient_at_that_power_factor_microvolt_per_K": {"300 K": 52, "600 K": 103, "900 K": 102}, "with_a_coefficient_of_at_least_100_microvolt_per_K": {"highest_power_factor_over_relaxation_time_1e10_W_per_m_K2_s": {"300 K": 2.4}, "doping_at_that_power_factor_per_cm3": {"300 K": 3e+19}, "seebeck_coefficient_at_that_power_factor_microvolt_per_K": {"300 K": 100}}, "gap_of_these_bands_eV": 0.0}, "structure": {"cell": {"a": 4.283, "c": 24.042}, "sites": [["Mg", "1a", 0, 0, 0], ["Sb", "2d", "1/3", "2/3", 0.1529], ["Sb", "2d", "1/3", "2/3", 0.4178], ["Te", "1b", 0, 0, 0.5], ["Te", "2c", 0, 0, 0.2222], ["Te", "2d", "1/3", "2/3", 0.6527], ["Te", "2d", "1/3", "2/3", 0.9318]], "relaxed_in": "r²SCAN+rVV10", "starting_structure": "a calculated one, made by putting other elements into a structure from the Materials Project or the Crystallography Open Database and relaxing it with the learned potential PET-OMat"}, "ground_state": {"method": "r²SCAN+rVV10", "program": "dft", "energy_above_hull_meV_per_atom": null, "magnetic_order": "none"}, "notes_on_the_results": {"notes": ["The undoped crystal's own electrons and holes change the coefficient by 10 μV/K or more up to 10¹⁸ per cm³ at 300 K, up to 10¹⁹ at 600 K and up to 10²⁰ at 900 K, and the second set's often at heavier doping and lower temperature too. Those values, of which some even have their sign reversed, hang on the gap, and on giving electrons and holes the same relaxation time. r²SCAN can close a real gap. HSE06 gives these bands a gap of 0.12 eV.", "The bands have next to no gap or overlap, against a gap of 0.45 eV without spin–orbit coupling. A narrow gap or an overlap can change much with the method, and these results with it.", "The sums count the calculated bands' states within 1.2 eV of the band edges, with BoltzTraP2's limit on the Fermi function's argument (fd._FD_XMAX) set to 60. For the second set, our script finds the mean squared velocity at each energy in bins of 0.005 meV, on up to eight randomly shifted k-meshes.", "BoltzTraP2 interpolated the bands from 394 k-points that symmetry leaves distinct, and misses further points near the edges by about 4 meV. The crystal's lattice planes lie up to 24.0 Å apart, so each k-point near a band edge was put on a line of 16 across the zone, at right angles to those planes. As a check, the sums were repeated with lines of half as many, and with a Fourier series that is smoother from one line to the next, and on a coarser mesh of the interpolated bands, each time with other random shifts. That changes the given tables of Seebeck coefficients and conductivities by 5% or less, with a coefficient's size taken as at least 86 μV/K and at most 500. Any that it changes by over 5%, or doesn't give, is null, as is an axis's coefficient wherever its conductivity is. So is any mass or power factor that rests on one, or itself changes by over 10%, or whose best doping isn't settled.", "The undoped values hang on the gap, and the coefficient above all on the assumption that electrons and holes have the same relaxation time. At 300 K the two sets disagree even in its sign, so the bands alone don't settle it.", "The highest power factor is sought among the dopings of 10¹⁷ to 10²¹ per cm³ that give the coefficient the carriers' own sign, and leave the Fermi level within 0.5 eV of the gap. At 900 K it is still rising at one of those limits. At 300 K its coefficient is under 100 μV/K in size, so the carriers' own conduction of heat would leave a poor thermoelectric."]}, "run_times": {"this_property": ["r²SCAN single point, 2 runs (12 atoms): 8 s (27 k-points) and 19 s (144 k-points) on 4 vCPUs (AMD EPYC).", "r²SCAN single point with band energies (12 atoms, 144 k-points, bands at 71 k-points): 14 s on 16 vCPUs (AMD EPYC).", "r²SCAN single point with band energies (12 atoms, 144 k-points, bands at 14 k-points): 18 s on 4 vCPUs (AMD EPYC).", "r²SCAN+SOC single point with band energies, 4 runs (12 atoms, 98 k-points): from 11 s (bands at 10 k-points) to 37 s (bands at 39 k-points) on 16 vCPUs, summing to 92 s.", "r²SCAN+SOC single point with band energies, 2 runs (12 atoms, 98 k-points): 98 s (bands at 172 k-points) and 1.8 min (bands at 171 k-points) on 16 vCPUs (Intel Xeon).", "BoltzTraP2, band interpolation and Boltzmann transport, 4 runs (12 atoms, 12 bands): from 26 s (202 irreducible k-points) to 47 s (394 irreducible k-points) on 4 vCPUs (AMD EPYC), summing to 2.6 min.", "Together these used 96 vCPU-minutes."]}}